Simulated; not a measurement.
{"formula": "EuNpO4", "space_group": "C2/c", "property": "Bader charges", "method": {"name": "r²SCAN+U (U = 1 eV on Np), with Bader's analysis of the density", "program": "our DFT code", "known_error": "In our tests on over 100 crystals, our DFT code's and VASP's mean charges of an element differed by 0.01 e in the median, and by about 0.3 e at most, in perchlorates, where our DFT code's match a calculation with all the electrons."}, "notes": ["Sites are numbered by element in the order of the structure's list, and are given only where an element's atoms differ by 0.05 e or more.", "A Bader charge is not an oxidation state: in a salt it's usually smaller, and in an alloy it also counts how the atoms share the space.", "Our own script averages the atoms' charges, and gives any maximum of the density on a bond between two like atoms of a non-metal or metalloid to those atoms.", "The values leave out spin–orbit coupling.", "The remaining notes are on the crystal's structure and ground state.", "r²SCAN puts Eu's filled 4f levels too high, which narrows the gap of a compound of divalent Eu or closes it, and its volume can be 5% too small. It also binds trivalent Eu too weakly, by about 0.6 eV for each Eu atom beyond its usual error, in our test against measurement.", "The ground state's moments on neptunium are the spins alone, without the orbital moments that spin–orbit coupling brings. The real moments on neptunium, and their order, may be quite different, or they may vanish.", "Beside the open 4f shell of trivalent Ce, Eu or Yb, the gap in r²SCAN+U usually opens at the 4f levels, and was 4 to 8 times too narrow in our tests on five oxides.", "With spin–orbit coupling a gap in r²SCAN+U is usually too narrow, so it needn't be nearer the real one than the gap without.", "r²SCAN+U can choose the wrong magnetic order, or give one to a crystal that really has none."], "caution": "The crystal's structure or ground state is in some doubt; see the notes after the results.", "structure": {"cell": {"a": 11.778, "b": 5.428, "c": 5.466, "beta": 112.93}, "sites": [["Eu", "4e", 0, 0.234, 0.25], ["Np", "4c", 0.25, 0.25, 0], ["O", "8f", 0.1262, 0.4644, 0.0633], ["O", "8f", 0.1332, 0.0285, 0.6367]], "relaxed_in": "r²SCAN+U (U = 1 eV on Np)", "starting_structure": "a guess, made by putting other elements into another crystal's structure, and relaxing or resizing it with learned potentials"}, "values": {"mean_charges_e": {"Eu": 2.11, "Np": 2.71, "O": -1.21}, "charges_of_unlike_sites_e": {"O1": -1.15, "O2": -1.26}, "mean_basin_volumes_Å3": {"Eu": 14.3, "Np": 15.0, "O": 12.8}}, "ground_state": {"method": "r²SCAN+U", "program": "our DFT code", "energy_above_hull_meV_per_atom": 0, "magnetic_order": "ferromagnetic"}, "notes_on_the_results": {"notes": ["The remaining notes are on the crystal's structure and ground state.", "Its Eu has a moment of about 6 μB, which marks it as trivalent, or nearly so. The real trivalent ion has no moment in its ground state, since its orbital moment, which is left out here, cancels its spin. r²SCAN+U also puts its one empty majority-spin 4f level at or just above the Fermi level, which closes any real gap or makes it far too narrow."]}, "run_times": {"this_property": ["Our DFT code, r²SCAN+U single point with Bader charges (12 atoms, 294 k-points, spin-polarised): 4.8 min on 16 vCPUs (Intel Xeon)."]}}